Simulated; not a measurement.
{"formula": "Li2ZnSnSe4", "space_group": "Pc", "property": "relaxed structure and ground state", "method": {"name": "PBE0", "program": "dft", "in_general": "The crystal is relaxed with density functional theory in a plane-wave PAW code, using PBE0, a hybrid functional with a quarter of exact exchange, with spin. DFT starts from a learned potential's guess (PET-MAD or PET-OMat) where that lies near the starting structure, and from the starting structure too where the guess goes far. A few collinear magnetic orders are tried wherever a moment survives, and the relaxation keeps the starting symmetry unless such an order lowers it. All this is at 0 K, for perfectly ordered crystals, without zero-point energy, spin–orbit coupling, a Hubbard U or long-range dispersion forces. Here r²SCAN relaxes each crystal first and searches its magnetic orders. PBE0 then relaxes it again on a coarser k-mesh, and its energy is corrected to the usual mesh by the change that r²SCAN shows between the two. In HSE06, where we tested it, that leaves an error of about 2 meV per atom in an insulator, and up to 20 in a metal. Where both functionals give a crystal no moments and a gap of over 0.15 eV, and r²SCAN shows that the coarser mesh displaces its structure, that is corrected in the same way."}, "structure": {"cell": {"a": 6.736, "b": 7.076, "c": 10.743, "beta": 128.8}, "sites": [["Li", "2a", 0, 0.1592, 0], ["Li", "2a", 0.2525, 0.3342, 0.7546], ["Zn", "2a", 0.7467, 0.3247, 0.2501], ["Sn", "2a", 0.4985, 0.1732, 0.5023], ["Se", "2a", 0.118, 0.1816, 0.4986], ["Se", "2a", 0.3804, 0.3283, 0.2519], ["Se", "2a", 0.6259, 0.1652, 0.0069], ["Se", "2a", 0.8675, 0.3439, 0.7497]], "relaxed_in": "PBE0", "starting_structure": "a measured one from the Crystallography Open Database", "before_relaxation": {"space_group": "Pc", "cell": {"a": 6.685, "b": 7.03, "c": 10.671, "beta": 128.74}, "sites": [["Li", "2a", 0, 0.159, 0], ["Li", "2a", 0.262, 0.3307, 0.766], ["Zn", "2a", 0.7396, 0.3249, 0.248], ["Sn", "2a", 0.4905, 0.1733, 0.4991], ["Se", "2a", 0.1115, 0.1819, 0.4969], ["Se", "2a", 0.3713, 0.329, 0.2493], ["Se", "2a", 0.6181, 0.165, 0.0036], ["Se", "2a", 0.8616, 0.343, 0.7473]]}}, "values": {"volume_Å3_per_atom": 24.94, "density_g_per_cm3": 4.28, "formation_energy_eV_per_atom": -0.946, "band_gap_eV": 3.27, "least_direct_gap_eV": 3.27, "magnetic_order": "none"}, "measured": ["Measured at an unlisted temperature: a = 6.685 Å, b = 7.030 Å, c = 10.671 Å and β = 128.74° (Zhang et al., Dalton Transactions, 2015; COD 7035178). The relaxed volume is 2.0% larger. In the measured cell, the relaxed fractional coordinates put every atom within 0.11 Å of its measured place."], "notes_on_the_results": {"notes": ["Relaxed Li₂ZnSnSe₄: space group Pc, 16 atoms in the primitive cell, 24.94 Å³ per atom, 4.28 g/cm³", "Neighbours: Li1 and Li2 have 4 Se at 2.53 to 2.59 Å [LiSe₄ tetrahedron, angles 106 to 113°]. Zn has 4 Se (1 at 2.46, 1 at 2.47 and 2 at 2.48 Å) [ZnSe₄ tetrahedron, angles 106 to 113°]. Sn has 4 Se (3 at 2.53 and 1 at 2.54 Å) [SnSe₄ tetrahedron]. Se1, Se2, Se3 and Se4 have 1 Zn at 2.46 to 2.48 Å, 2 Li at 2.53 to 2.59 Å and 1 Sn at 2.53 to 2.54 Å.", "Formation energy: −0.946 eV per atom, from bcc Li (space group Im-3m), hcp Zn (space group P6_3/mmc), grey Sn (space group Fd-3m) and trigonal Se (space group P3_121).", "Magnetism: no moments.", "r²SCAN had relaxed the crystal to 24.89 Å³ per atom.", "Band gap (PBE0): 3.27 eV, direct, at Γ. On this structure r²SCAN's gap is 2.11 eV, and direct."]}, "run_times": {"this_calculation": ["r²SCAN single point, 2 runs (16 atoms): 22 s (18 k-points) and 24 s (36 k-points, spin-polarised) on 4 vCPUs.", "r²SCAN single point, 2 runs (16 atoms, 96 k-points): 17 to 18 s each on 16 vCPUs (AMD EPYC).", "r²SCAN relaxation (16 atoms, 36 k-points, 4 steps): 8 s on 16 vCPUs (AMD EPYC).", "PBE0 relaxation (16 atoms, 18 k-points, 4 steps): 46 s on 16 vCPUs (AMD EPYC).", "r²SCAN single point with band energies (16 atoms, 36 k-points, bands at 90 k-points): 22 s on 16 vCPUs (AMD EPYC).", "r²SCAN single point with band energies (16 atoms, 36 k-points, bands at 6 k-points): 38 s on 4 vCPUs (Intel Xeon).", "PBE0 single point with band energies (16 atoms, 36 k-points, bands at 3 k-points): 56 s on 16 vCPUs (AMD EPYC).", "Together these used 50 vCPU-minutes."]}}